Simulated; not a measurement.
{"formula": "Sc2HfP2", "space_group": "P4/mbm", "property": "magnetic ground state among collinear orders", "method": {"name": "r²SCAN", "program": "dft", "known_error": "On metals with no moment on V to Ni or in an f shell in our tests, it told rightly whether a magnet has a net moment or is an antiferromagnet in 4 of 7, gave moments to 7 of 18 that have no magnetic order, and made weak magnets' moments several times too large. Its competing phases and elements may have used any of our builds. Put on one zero, their energies agreed within 0.13 meV per atom in nine of ten, but about one magnetic run in fifty ended in another state."}, "notes": ["The moments are spins alone, and a site's is that within a sphere whose radius is about 0.4 of its atom's shortest bond.", "The values with spin–orbit coupling rest on a further run, with no atom moved and the spins started along c. All the others leave it out."], "caution": "Some of these results are doubtful; see the notes after them.", "values": {"magnetic_order": "antiferromagnetic", "kind_of_order_is_decided_in_this_method": true, "net_moment_μB_per_formula_unit": 0.0, "site_moments_μB": {"Sc": [0.16, -0.16]}, "with_spin_orbit": {"sizes_of_spin_moments_μB": {"Sc": 0.16}}, "without_it_on_the_same_k_points": {"sizes_of_spin_moments_μB": {"Sc": 0.16}}, "list_of_orders": [{"order": "the ground state's order (spins opposed in all of the Sc–Sc pairs at 3.75 Å)", "energy_meV_per_magnetic_atom": -6.0}, {"order": "parallel spins (0.1 μB on Sc)", "energy_meV_per_magnetic_atom": 0}, {"order": "no moments", "energy_meV_per_magnetic_atom": 8.0}]}, "structure": {"cell": {"a": 7.012, "c": 3.634}, "sites": [["Sc", "4g", 0.155, 0.655, 0], ["Hf", "2b", 0, 0, 0.5], ["P", "4h", 0.3493, 0.8493, 0.5]], "relaxed_in": "r²SCAN", "starting_structure": "a calculated one from the Alexandria database"}, "ground_state": {"method": "r²SCAN", "program": "dft", "energy_above_hull_meV_per_atom": 79}, "notes_on_the_results": {"notes": ["By their coarse meshes of k-points, the list's energies can be several meV off.", "Spins are parallel out to 3.63 Å, and opposed in all of the Sc–Sc pairs at 3.75 Å and in none at 4.76 Å. The spins form (100) layers 1.3 to 2.2 Å apart, two up and two down. Only some starts reach its moments, and DFT often gives such a metal moments that the real one lacks, so this one's may not be real.", "This is the lowest state found from 12 collinear starts. The list's distances and energies, per Sc, are from rougher runs with fewer k-points, on the structure relaxed from parallel spins. With the full k-points, and relaxed only where that promised a gain, this state lies 4.9 meV per Sc below parallel spins. Relaxing this order promised next to no gain, so its structure is the one to which the parallel start relaxed."]}}